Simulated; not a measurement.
{"formula": "K2Pt", "space_group": "Fm-3m", "property": "Seebeck coefficient against doping and temperature", "of": {"carriers": "electrons"}, "method": {"name": "Boltzmann equation at a constant relaxation time, on HSE06's bands with spin–orbit coupling, as our own script fitted them to its levels and r²SCAN's", "program": "The DFT code and BoltzTraP2 26.3.1", "known_error": "In our only tests with gaps over 1 eV in r²SCAN, on three oxides and TiCoSb, whose gaps reach 2.2 eV, it fell short of all 14 measured coefficients, typically by a third."}, "notes": ["BoltzTraP2 interpolated the bands from 92 k-points that symmetry leaves distinct, and misses further points near the edges by about 1 meV.", "In an intermetallic compound of a transition metal, HSE06 can make the gap far too wide.", "Each mass is that of one parabolic band with as many electrons and the same conductivity or Seebeck coefficient.", "While one sign of carrier conducts, the coefficient depends on how the relaxation time changes with energy, and not on its length. The second set of values has scattering in proportion to the density of states, which in doped crystals missed measurements by more, nearly always falling short, and sometimes had the wrong sign.", "Doping only moves the Fermi level in the static crystal's bands, which is crude at 10²¹ per cm³. Phonon drag and polarons are left out, and whether the crystal can be so doped or so heated isn't calculated.", "The remaining notes are on the crystal's structure and ground state.", "In an intermetallic compound, boride, carbide or silicide of a transition metal, the gap in r²SCAN can be too wide as well as too narrow.", "With spin–orbit coupling a gap in r²SCAN is usually too narrow, so it needn't be nearer the real one than the gap without."], "caution": "Some of these results are doubtful; see the notes after them.", "structure": {"cell": {"a": 7.547}, "sites": [["K", "8c", 0.25, 0.25, 0.25], ["Pt", "4a", 0, 0, 0]], "relaxed_in": "r²SCAN", "starting_structure": "a calculated one from the Materials Project"}, "values": {"net_doping_per_cm3": [1e+18, 1e+19, 1e+20, 1e+21], "seebeck_coefficient_microvolt_per_K": {"300 K": [-519, -323, -143, -41], "600 K": [-612, -414, -223, -83], "900 K": [-671, -473, -280, -120]}, "seebeck_coefficient_with_scattering_by_density_of_states_microvolt_per_K": {"300 K": [-468, -274, -104, -10], "600 K": [-558, -360, -172, -29], "900 K": [-608, -410, -216, -52]}, "conductivity_over_relaxation_time_1e18_per_ohm_m_s": {"300 K": [0.059, 0.59, 5.8, 49], "600 K": [0.056, 0.56, 5.5, 48], "900 K": [0.052, 0.52, 5.2, 45]}, "fermi_level_above_the_conduction_band_bottom_eV": {"300 K": [-0.09, -0.03, 0.05, 0.27], "600 K": [-0.24, -0.12, 0.02, 0.25], "900 K": [-0.41, -0.23, -0.04, 0.23]}, "conductivity_mass_in_electron_masses": {"300 K": [0.48, 0.48, 0.49, 0.57], "600 K": [0.5, 0.51, 0.51, 0.59], "900 K": [0.54, 0.54, 0.55, 0.62]}, "seebeck_mass_in_electron_masses": {"300 K": [1.2, 1.2, 1.2, 1.4], "600 K": [1.3, 1.3, 1.3, 1.5], "900 K": [1.3, 1.3, 1.3, 1.5]}, "highest_power_factor_over_relaxation_time_1e10_W_per_m_K2_s": {"300 K": 12, "600 K": 34, "900 K": 65}, "doping_at_that_power_factor_per_cm3": {"300 K": 1e+20, "600 K": 4e+20, "900 K": 1e+21}, "seebeck_coefficient_at_that_power_factor_microvolt_per_K": {"300 K": -133, "600 K": -122, "900 K": -120}, "gap_of_these_bands_eV": 1.79}, "ground_state": {"method": "r²SCAN", "program": "dft", "energy_above_hull_meV_per_atom": 139, "magnetic_order": "none"}, "notes_on_the_results": {"notes": ["The bands are r²SCAN's, corrected by a fit to HSE06's own levels at 76 k-points. Near the edges the fit misses a point that is left out of it by about 10 meV, on average.", "The bands have a gap of 1.79 eV, against a gap of 1.13 eV in r²SCAN with spin–orbit coupling.", "Within 0.3 eV of their bottom, the conduction bands have minima at L (4 valleys) and at X (3 valleys, 0.29 eV higher). Valleys with a barrier of under 15 meV between them count as one.", "The highest power factor is sought among the dopings of 10¹⁷ to 10²¹ per cm³ that give the coefficient the carriers' own sign, and leave the Fermi level within 0.5 eV of the gap. At 900 K it is still rising at one of those limits.", "The remaining notes are on the crystal's structure and ground state.", "An estimate puts this formula's other structure higher. It rests on a stored DFT result in the DFT code's r²SCAN+rVV10, shifted by a fit to the scale of the DFT code's r²SCAN. Only the shift depends on a structure that a learned potential relaxed."]}, "run_times": {"this_property": ["r²SCAN+SOC single point with band energies, 6 runs (3 atoms, 5×5×5 k-mesh): from 8 s (bands at 5 k-points) to 20 s (bands at 58 k-points) on 4 vCPUs (Intel Xeon), summing to 78 s.", "Gaussian-process model of a hybrid's correction to the bands, 4 runs: 1 to 2 s each on 4 vCPUs (AMD EPYC), summing to 7 s.", "HSE06+SOC single point with band energies, 3 runs (3 atoms, 4×4×4 k-mesh, light settings): from 29 s (bands at 20 k-points) to 39 s (bands at 28 k-points) on 16 vCPUs (Intel Xeon), summing to 1.8 min.", "BoltzTraP2, band interpolation and Boltzmann transport (3 atoms, 7 bands, 92 irreducible k-points): 10 s on 4 vCPUs (AMD EPYC).", "BoltzTraP2, band interpolation and search for valleys (3 atoms, 7 bands, 92 irreducible k-points): 4 s on 4 vCPUs (AMD EPYC).", "Together these used 35 vCPU-minutes."]}}